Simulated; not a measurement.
{"formula": "AuS2O6F2", "space_group": "P-1", "property": "lattice thermal conductivity", "of": {"temperature_K": 300}, "method": {"name": "harmonic phonons by finite displacements in r²SCAN+rVV10", "program": "Our DFT code for the forces and phonopy 4.13 for the interpolation, with our own scripts for the force constants and sums", "known_error": "In our tests of r²SCAN, 11 of 136 crystals with a measured structure had an imaginary mode, and in 7 crystals whose lowest mode was at 20i to 73i cm⁻¹, VASP's lay within 9 cm⁻¹ of it."}, "notes": ["Wavevectors q are in the reciprocal axes of the conventional cell.", "The values leave out spin–orbit coupling.", "The remaining notes are on the crystal's structure and ground state.", "Without a U, the gap in r²SCAN+rVV10 of a compound with moments on an open d shell can be several times too narrow.", "r²SCAN+rVV10 can choose the wrong magnetic order, or give one to a crystal that really has none."], "caution": "The crystal's structure or ground state is in some doubt; see the notes after the results.", "values": {"conductivity_W_per_m_K": null}, "structure": {"cell": {"a": 4.863, "b": 5.053, "c": 6.986, "alpha": 91.05, "beta": 96.29, "gamma": 114}, "sites": [["Au", "1a", 0, 0, 0], ["S", "2i", 0.3306, 0.6906, 0.7497], ["O", "2i", 0.0537, 0.6778, 0.8229], ["O", "2i", 0.3677, 0.4255, 0.7577], ["O", "2i", 0.4033, 0.0407, 0.1828], ["F", "2i", 0.2728, 0.7379, 0.5319]], "relaxed_in": "r²SCAN+rVV10", "starting_structure": "a calculated one from the Alexandria database"}, "ground_state": {"method": "r²SCAN+rVV10", "program": "our DFT code", "energy_above_hull_meV_per_atom": 34, "magnetic_order": "antiferromagnetic"}, "notes_on_the_results": {"notes": ["No conductivity was calculated, since the Boltzmann equation needs every phonon to be real.", "There are imaginary modes at 5 of the 8 wavevectors that were calculated. The lowest calculated mode is 38i cm⁻¹ at q = (0, 1/2, 1/2). It has 53% of its kinetic energy on O and 46% on F. F moves furthest. So the crystal would distort at 0 K, unless zero-point motion prevents it. Heat can make such a structure stable, which harmonic phonons can't show. The interpolation between the waves goes down to 62i cm⁻¹, which may be its own error.", "The remaining notes are on the crystal's structure and ground state.", "The crystal's relaxation began in space group P-3 with 11 atoms in the primitive cell, and didn't keep that symmetry.", "Against the structure on which the magnetic orders were first compared, the lowest one's relaxation strains the crystal by up to 9.7% and shifts atoms by up to 0.58 Å."]}, "run_times": {"this_property": ["Our DFT code, r²SCAN+rVV10 single point, 163 runs (spin-polarised): from 12 s (22 atoms, 96 k-points) to 49 s (44 atoms, 48 k-points) on 16 vCPUs, summing to 76 min.", "Our DFT code, PBEsol+U single point, 4 runs (22 atoms, spin-polarised): from 10 s (16 k-points, light settings) to 14 s (36 k-points) on 4 vCPUs (AMD EPYC), summing to 49 s.", "Our DFT code, PBEsol+U search for the lowest filling of the orbitals, 2 runs (22 atoms, 12 k-points, spin-polarised, light settings): 8 to 12 s each on 4 vCPUs (AMD EPYC).", "Our DFT code, PBEsol+U relaxation, 3 runs (22 atoms, spin-polarised): from 11 s (36 k-points, 2 steps) to 39 s (36 k-points, 19 steps) on 16 vCPUs (AMD EPYC), summing to 77 s.", "Our DFT code, PBEsol+U single point with band energies, 2 runs (22 atoms, 112 k-points, spin-polarised): 24 s (bands at 52 k-points) and 31 s (bands at 113 k-points) on 16 vCPUs (AMD EPYC).", "Our DFT code, PBEsol+U DFPT permittivity and Born charges with their ground state (22 atoms, 60 k-points, further k-points of its own for the field's response, spin-polarised): 92 s on 16 vCPUs (AMD EPYC).", "phonopy, phonon spectrum and thermal properties from given force constants (11 atoms): 5 s on 4 vCPUs (AMD EPYC).", "phonopy, phonon density of states from given force constants (11 atoms): 4 s on 4 vCPUs (AMD EPYC).", "Together these used 21 vCPU-hours."]}}